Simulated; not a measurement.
{"formula": "LaNi4P3", "space_group": "P4/mmm", "property": "plasma frequency and Fermi velocity", "method": {"name": "r²SCAN", "program": "The DFT code and BoltzTraP2 26.3.1", "known_error": "In our tests on 28 metals, its plasma frequencies missed the measured ones by 13% in the median and were mostly too high, most of all in the magnets Fe and FeSn, at 1.7 and 2.6 times the measured."}, "notes": ["BoltzTraP2 interpolated the bands from 405 irreducible k-points. The sums over the Fermi surface are at 300 K, without spin–orbit coupling. The plasma frequency is Drude's, unscreened. All electrons are taken to have one mean free path λ, which isn't calculated. Correlations that make electrons heavier are left out."], "structure": {"cell": {"a": 3.754, "c": 8.285}, "sites": [["La", "1a", 0, 0, 0], ["Ni", "4i", 0, 0.5, 0.3454], ["P", "1b", 0, 0, 0.5], ["P", "2h", 0.5, 0.5, 0.2014]], "relaxed_in": "r²SCAN", "starting_structure": "a calculated one from the Alexandria database"}, "values": {"plasma_frequency_eV": 4.33, "rms_fermi_velocity_1e5_m_per_s": 3.67, "resistivity_times_mean_free_path_1e-16_ohm_m2": 10.2, "lowest_plasma_frequency_eV": 3.39, "highest_plasma_frequency_eV": 4.73, "resistivity_times_mean_free_path_along_best_axis_1e-16_ohm_m2": 8.64, "resistivity_times_mean_free_path_along_worst_axis_1e-16_ohm_m2": 16.1}, "ground_state": {"method": "r²SCAN", "program": "dft", "energy_above_hull_meV_per_atom": 57, "magnetic_order": "none"}, "notes_on_the_results": {"notes": ["The plasma frequency is 4.73 eV in the ab plane and 3.39 along c, with a root mean square of 4.33. On their own k-mesh, these sums have 0.78 states per eV and atom at the Fermi level.", "The resistivity times λ is 8.64 × 10⁻¹⁶ Ω m² in the ab plane and 16.1 along c, with a harmonic mean of 10.2."]}, "run_times": {"this_property": ["r²SCAN single point with band energies, 2 runs (8 atoms, 384 k-points): 13 s (bands at 72 k-points) and 16 s (bands at 168 k-points) on 4 vCPUs (AMD EPYC).", "r²SCAN single point with band energies, 3 runs (8 atoms, 384 k-points): from 10 s (bands at 320 k-points) to 11 s (bands at 405 k-points) on 16 vCPUs (AMD EPYC), summing to 31 s.", "BoltzTraP2, band interpolation and Boltzmann transport, 3 runs (8 atoms, 6 bands): from 4 s (72 irreducible k-points) to 5 s (405 irreducible k-points) on 4 vCPUs, summing to 13 s.", "Together these used 11 vCPU-minutes."]}}